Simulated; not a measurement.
{"formula": "Ba3IrO7", "space_group": "P4/mbm", "property": "lattice thermal conductivity", "of": {"temperature_K": 300}, "method": {"name": "harmonic phonons by finite displacements in r²SCAN", "program": "Our DFT code for the forces and phonopy 4.13 for the interpolation, with our own scripts for the force constants and sums", "known_error": "In our tests of r²SCAN, 11 of 136 crystals with a measured structure had an imaginary mode, and in 7 crystals whose lowest mode was at 20i to 73i cm⁻¹, VASP's lay within 9 cm⁻¹ of it."}, "notes": ["The electrons are smeared by 0.15 eV, which weakens any anomaly that comes from the Fermi surface.", "The k-points can move a metal's low modes far: in our tests a denser mesh raised one by half in one metal, and made a large imaginary one real in another.", "The spectrum is that of this magnetic state, and weak moments that the real metal lacks could hide an instability.", "The values leave out spin–orbit coupling.", "The remaining notes are on the crystal's structure and ground state.", "Without a U, r²SCAN can turn an insulating oxide or halide with moments into a metal.", "The magnetic orders were compared without spin–orbit coupling, which is strong on Ir, and can change which is lowest.", "r²SCAN can give a metal moments that are too large, or that the real one lacks, and can choose the wrong order."], "caution": "Some of these results are doubtful; see the notes after them.", "structure": {"cell": {"a": 7.833, "c": 5.663}, "sites": [["Ba", "2a", 0, 0, 0], ["Ba", "4h", 0.1833, 0.6833, 0.5], ["Ir", "2d", 0, 0.5, 0], ["O", "2b", 0, 0, 0.5], ["O", "4g", 0.1701, 0.6701, 0], ["O", "8k", 0.3829, 0.8829, 0.2364]], "relaxed_in": "r²SCAN", "starting_structure": "a calculated one from the Alexandria database"}, "values": {"conductivity_W_per_m_K": null}, "ground_state": {"method": "r²SCAN", "program": "our DFT code", "energy_above_hull_meV_per_atom": 112, "magnetic_order": "ferromagnetic", "kind_of_order_is_decided_in_this_method": false}, "notes_on_the_results": {"notes": ["No conductivity was calculated, since the Boltzmann equation needs every phonon to be real.", "The imaginary modes weren't calculated again with more k-points, although too few can make one where the bands are steep.", "There are imaginary modes at 5 of the 6 wavevectors that were calculated. The lowest calculated mode is 74i cm⁻¹ at M. It has 66% of its kinetic energy on O and 34% on Ba, and moves the atoms mostly perpendicular to c. O moves furthest. So in r²SCAN the crystal would distort at 0 K, but that functional can invent such a mode in a magnetic metal. In our test it gave a stable ferromagnet (hcp Co) a mode of about 250i cm⁻¹ in two codes, where PBEsol has a real one at 266 cm⁻¹.", "The remaining notes are on the crystal's structure and ground state.", "The magnetic order is undecided, since the lowest states are too close to rank with confidence."]}, "run_times": {"this_property": ["Our DFT code, r²SCAN single point, 53 runs (spin-polarised): from 23 s (22 atoms, 128 k-points) to 4.1 min (44 atoms, 64 k-points) on 16 vCPUs (AMD EPYC), summing to 1.9 h.", "phonopy, phonon spectrum and thermal properties from given force constants (22 atoms): 2 s on 4 vCPUs (Intel Xeon).", "phonopy, phonon density of states from given force constants (22 atoms): 1 s on 4 vCPUs (Intel Xeon).", "Together these used 30 vCPU-hours."]}}